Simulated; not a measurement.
{"formula": "Ho2Fe2Si2C", "space_group": "C2/m", "property": "magnetic ordering temperature, exchange couplings and magnons", "method": {"name": "r²SCAN linear response, with a classical Monte Carlo", "program": "Our DFT code and UppASD 6.0.2"}, "notes": ["The spins are turned slightly, with all the electrons free to relax, and the energy is mapped on E = −Σ J e·e over pairs of unit vectors, so a positive J favours parallel spins.", "The response is on a k-mesh of 486 points, with 152 empty bands and a smearing of 0.1 eV.", "The model leaves out anisotropy, which can hold a collinear order against a small gain.", "The Curie–Weiss temperature is much rougher than an ordering temperature, and can have the wrong sign where couplings compete.", "A coupling's neighbours are the number of such pairs that an atom of its first site has, on average.", "The remaining notes are on the crystal's structure and ground state.", "Ho is calculated as trivalent, with its 4f electrons held in the core, so their moment and levels are left out. Its PAW file is pslibrary's, regenerated with an added f projector that was set by agreement with VASP.", "r²SCAN can give a metal moments that are too large, or that the real one lacks, and can choose the wrong order."], "caution": "Some of these results are doubtful; see the notes after them.", "structure": {"cell": {"a": 10.629, "b": 3.913, "c": 6.749, "beta": 130.01}, "sites": [["Ho", "4i", 0.4415, 0, 0.7079], ["Fe", "4i", 0.2015, 0, 0.0987], ["Si", "4i", 0.158, 0, 0.7114], ["C", "2a", 0, 0, 0]], "relaxed_in": "r²SCAN", "starting_structure": "a calculated one from the Open Quantum Materials Database"}, "values": {"neel_temperature_without_4f_moments_K": null, "mean_field_temperature_without_4f_moments_K": null, "curie_weiss_temperature_without_4f_moments_K": -716, "model_keeps_the_order": false, "magnon_bandwidth_meV": null, "mean_spins_with_what_they_induce_μB": {"Fe": 1.29}, "chief_couplings": [{"pair": "Fe–Fe", "distance_Å": 2.9, "neighbours": 1, "spins": "opposed", "J_meV": -39.5}, {"pair": "Fe–Fe", "distance_Å": 2.9, "neighbours": 1, "spins": "parallel", "J_meV": 15.9}, {"pair": "Fe–Fe", "distance_Å": 3.58, "neighbours": 1, "spins": "opposed", "J_meV": -113.5}, {"pair": "Fe–Fe", "distance_Å": 3.91, "neighbours": 2, "spins": "opposed", "J_meV": -15.3}, {"pair": "Fe–Fe", "distance_Å": 5.04, "neighbours": 1, "spins": "parallel", "J_meV": 9.9}, {"pair": "Fe–Fe", "distance_Å": 5.3, "neighbours": 1, "spins": "parallel", "J_meV": 7.9}, {"pair": "Fe–Fe", "distance_Å": 5.3, "neighbours": 1, "spins": "parallel", "J_meV": -1.6}, {"pair": "Fe–Fe", "distance_Å": 5.66, "neighbours": 4, "spins": "half opposed", "J_meV": -6.3}]}, "ground_state": {"method": "r²SCAN", "program": "our DFT code", "energy_above_hull_meV_per_atom": 0, "magnetic_order_without_4f_moments": "antiferromagnetic"}, "notes_on_the_results": {"notes": ["With all its spins parallel, the crystal lies 32 meV per spin above this order in r²SCAN, which is far less than in the model. So its spins don't follow the model, and none of these values can be relied on.", "In this calculation it is a metal. The 4f spins of Ho are left out, since those electrons are held in the core. So these results are for the other spins alone. In the real crystal the 4f spins couple to those, which can change the order, its temperature and its magnons, most where the other spins' own couplings are weak.", "All of one atom's couplings add up to: Fe +216 meV. In such a sum each counts as positive where it favours this order. The model fades them out between 7 and 14 Å, and each sum is of the faded ones, though the chief couplings are given whole. Pairs that the crystal's symmetry relates have different couplings in this order, which no Heisenberg model on a rigid lattice would give. One cause may be that the order strains the cell, so that the pairs' lengths differ from those listed by up to 0.02 Å. The couplings are therefore averaged for all but the magnons, and then add up to: Fe +155 meV. In the model, parallel spins lie 170 meV per spin above this order, with the structure held.", "Cooled in UppASD, the model ends in a spiral or canted state, 2.2 meV per spin below this order. That gain is 2.8% of the cooled state's energy. In that state the Fe–Fe pairs at 2.90 Å that are opposed in this order have a mean cosine of +0.14, and the Fe–Fe pairs at 5.66 Å that are parallel in this order have a mean cosine of −0.14.", "In a classical Monte Carlo (UppASD) the cooled state orders at 168 K, against 616 K in mean field. Since that state isn't the collinear order that was calculated, neither of its temperatures is given as a value. Couplings from small turns may not hold so far from the calculated order, so they suggest only that turning some spins would lower it.", "The remaining notes are on the crystal's structure and ground state.", "In its magnetic order, a distortion shifts atoms by up to 0.01 Å, which is averaged out in the structure that is given."]}, "run_times": {"this_property": ["Our DFT code, r²SCAN single point (14 atoms, 75 k-points, spin-polarised, light settings): 9 s on 16 vCPUs (AMD EPYC).", "Our DFT code, r²SCAN single point with exchange couplings (14 atoms, 486 k-points, spin-polarised): 1.7 h on 16 vCPUs (AMD EPYC).", "UppASD, classical Heisenberg Monte Carlo temperature scan with the model's ground state and spin waves (4 spins and 434 couplings per cell, supercells of some thousands of spins): 34 s on 16 vCPUs (Intel Xeon).", "Together these used 27 vCPU-hours."]}}